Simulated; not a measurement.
{"conductor": "Au (fcc)", "boundary": "Σ51 (551)[1-10] symmetric tilt boundary", "disorientation_deg": 16.1, "series": ["The resistance of grain boundaries in Au (fcc): symmetric tilt about [1-10]", "The resistance of the Σ51 (551)[1-10] symmetric tilt boundary in cubic conductors"], "method": "Landauer transmission at zero bias between two semi-infinite perfect crystals, from plane-wave PAW DFT in our DFT code, in r²SCAN, PBEsol, LAK (the meta-GGA of Lebeda, Aschebrock and Kümmel) and PBEsol+SOC (with spin–orbit coupling), all on one structure. The junction's potential comes from a slab of 94 atoms, with about 15 Å or more of each crystal, k-points that span 38 Å or more, a Gaussian smearing of 0.1 eV and no search for lower electronic states. Each crystal's potential comes from a bulk run of its own. The plane waves fade out smoothly around 420 eV in r²SCAN, 330 eV in PBEsol, 570 eV in LAK and 330 eV in PBEsol+SOC. The conductance per area, G, is averaged over the electrons' energies at 300 K, with the atoms at rest, and is summed over 1,635 inequivalent k-points in r²SCAN, which the program refined. With G₁ and G₂ the perfect crystals' ballistic conductances, the specific resistance is 1/G − (1/G₁ + 1/G₂)/2, a formula that takes the arriving electrons' directions to be randomised. 1 fΩ m² is 10⁻¹⁵ Ω m². In r²SCAN, PBEsol, LAK and PBEsol+SOC we left out the program's second self-consistent run, at 300 K and on refined k-points.", "structure_found_by": "The clean boundary is flat, ordered and at 0 K. 9,326 trials on interatomic potentials, ranked by the learned potential PET-MAD, proposed its forms. r²SCAN relaxed the best in a periodic bicrystal, whose boundaries are about 13 Å apart, and this is the lowest that ended soundly, or the simplest that ties with it. It was then set between two perfect crystals at r²SCAN's lattice, which were held at the offset of that bicrystal's grains, and r²SCAN relaxed the 25 Å between them again, in a slab with about 7 Å or more of each.", "tests": "On 15 ordered grain boundaries in 11 conductors, 25 Å of each crystal in the slab changed the resistance by at most 0.5%. Relaxing a region about 10 Å thicker around each of those boundaries changed its resistance by at most 2%. As a second code, SIESTA with TBtrans repeated 200 of our smaller ordered boundaries in PBEsol, on the same structures and by the same formula. Of those, 95 had a guest, and 183 were drawn at random. It gave no result on 2 more. Our DFT code's whole resistance differed from SIESTA's by a median 1.3%, and by at most 20%.", "lab_check": "This method missed its lab check. As a share of what measured polycrystals show for each boundary crossed, which is itself uncertain by up to twofold, the median resistance of clean coincidence boundaries was about 90% in Al, 20% in Cu and 20% in Ni. Against less certain measurements it was about 50% in Au and 80% in Mo. Aluminium's coherent twin resisted 9 times as much as in its one measurement, in each of two programs. Earlier studies by this method missed too, as real boundaries in bulk metals resisted more than the calculated ones.", "doubts": ["Some of these results are doubtful; see the notes after them."], "results": {"r²SCAN": {"specific_resistance_fOhm_m2": 0.153, "conductance_per_fOhm_m2": 0.7895, "perfect_crystal's_ballistic_conductance_per_fOhm_m2": 0.898, "percent_of_channels_reflected": 12.1, "program's_estimate_of_the_k_sum's_error_in_the_conductance_percent": 0.1}, "PBEsol": {"specific_resistance_fOhm_m2": 0.16, "conductance_per_fOhm_m2": 0.7828, "perfect_crystal's_ballistic_conductance_per_fOhm_m2": 0.895, "percent_of_channels_reflected": 12.6, "program's_estimate_of_the_k_sum's_error_in_the_conductance_percent": 0.2}, "LAK": {"specific_resistance_fOhm_m2": 0.147, "conductance_per_fOhm_m2": 0.795, "perfect_crystal's_ballistic_conductance_per_fOhm_m2": 0.9, "percent_of_channels_reflected": 11.7, "program's_estimate_of_the_k_sum's_error_in_the_conductance_percent": 0.1}, "PBEsol+SOC": {"specific_resistance_fOhm_m2": 0.174, "conductance_per_fOhm_m2": 0.7728, "perfect_crystal's_ballistic_conductance_per_fOhm_m2": 0.893, "percent_of_channels_reflected": 13.4, "program's_estimate_of_the_k_sum's_error_in_the_conductance_percent": 0.3}}, "range_across_methods_as_percent_of_their_mean": 17.2, "resistivity_that_one_such_boundary_across_a_line_every_10_nm_would_add_uOhm_cm": {"r²SCAN": 1.53, "PBEsol": 1.6, "LAK": 1.47, "PBEsol+SOC": 1.74}, "copper_calculated_likewise": {"boundary": "Σ51 (551)[1-10] symmetric tilt boundary", "specific_resistance_fOhm_m2": {"r²SCAN": 0.123, "PBEsol": 0.122, "LAK": 0.125}, "this_boundary's_over_that": {"r²SCAN": 1.2, "PBEsol": 1.3, "LAK": 1.2}}, "the_boundary": {"about": "In r²SCAN, for the clean boundary in the periodic bicrystal. A bond joins atoms within 3.52 Å. An atom is disturbed if its neighbours lie, as a root mean square, over a tenth of the shortest bond from their places in either grain.", "lattice_constants_A": [4.124, 4.124, 4.124], "energy_J_m2": 0.322, "excess_volume_A3_per_A2": 0.27, "repeat's_area_A2": 30.4, "the_boundary's_plane_is": "no mirror or glide plane", "disturbed_atoms_per_nm2": 19.8, "net_bonds_missing_per_nm2": 9.9, "shortest_distances_A": {"bicrystal": {"Au–Au": 2.68}, "bulk": {"Au–Au": 2.92}}}, "its_electrons": {"method": "r²SCAN", "percent_reflected_at_0.15_eV_below_the_Fermi_level_at_it_and_0.15_eV_above": [11, 12, 13], "least_and_most_Bader_charge_e": {"between_the_crystals": {"Au": [-0.03, 0.01]}, "in_the_lower_crystal": {"Au": 0.0}}}, "structure": {"repeat_in_the_plane_A": [[2.9164, 0.0, 0.0], [-1.4582, 10.4138, 0.0]], "lower_crystal": {"fills_the_heights_below_A": 0.535, "vectors_A": [[-2.9164, 0.0, 0.0], [-1.4582, -10.4138, 0.0], [0.0, -4.0838, 0.5775]], "atoms_A": [["Au", 2.187, 3.134, 6.599]]}, "atoms_between_A": [["Au", 2.187, 2.32, 0.822], ["Au", 0.729, 8.651, 1.397], ["Au", 0.729, 4.568, 1.972], ["Au", 0.729, 0.489, 2.555], ["Au", -0.729, 6.813, 3.131], ["Au", 2.187, 2.735, 3.711], ["Au", 0.729, 9.066, 4.276], ["Au", 0.729, 4.967, 4.863], ["Au", 0.729, 0.922, 5.444], ["Au", -0.729, 7.199, 5.994], ["Au", 2.187, 3.166, 6.62], ["Au", 0.729, 9.508, 7.134], ["Au", 0.729, 5.339, 7.823], ["Au", 0.729, 1.382, 8.351], ["Au", -0.729, 7.587, 8.774], ["Au", 2.187, 3.555, 9.614], ["Au", 0.729, 9.951, 9.96], ["Au", 0.729, 5.624, 10.914], ["Au", 0.729, 1.774, 11.34], ["Au", -0.729, 7.949, 11.469], ["Au", 2.187, 3.918, 12.779], ["Au", 0.729, 10.133, 12.8], ["Au", -0.729, 7.966, 14.147], ["Au", 0.729, 1.797, 14.248], ["Au", 0.729, 5.631, 14.634], ["Au", 0.729, 9.987, 15.64], ["Au", 2.187, 3.59, 15.969], ["Au", -0.729, 7.643, 16.841], ["Au", 0.729, 1.429, 17.243], ["Au", 0.729, 5.388, 17.753], ["Au", 0.729, 9.568, 18.474], ["Au", 2.187, 3.223, 18.967], ["Au", -0.729, 7.25, 19.61], ["Au", 0.729, 0.984, 20.155], ["Au", 0.729, 5.021, 20.728], ["Au", 0.729, 9.125, 21.325], ["Au", 2.187, 2.796, 21.885], ["Au", -0.729, 6.869, 22.467], ["Au", 0.729, 0.55, 23.043], ["Au", 0.729, 4.628, 23.624], ["Au", 0.729, 8.711, 24.2], ["Au", 2.187, 2.381, 24.775]], "upper_crystal": {"fills_the_heights_above_A": 25.063, "vectors_A": [[2.9164, 0.0, 0.0], [1.4582, 10.4138, 0.0], [0.0, 4.0838, 0.5775]], "atoms_A": [["Au", -0.729, 7.28, 19.576]]}}, "notes_on_the_results": {"doubts": ["Few or none of the search's random starts led straight to this form, so a lower one may well exist."]}, "run_times": ["r²SCAN relaxation between two leads, in our DFT code (66 atoms): 57 s on 32 vCPUs (AMD EPYC).", "r²SCAN transmission in our DFT code (94 atoms): 1,563 s on 32 vCPUs (Intel Xeon).", "PBEsol transmission in our DFT code (94 atoms): 2,017 s on 32 vCPUs (AMD EPYC 9755).", "LAK transmission in our DFT code (94 atoms): 3,336 s on 32 vCPUs (AMD EPYC).", "PBEsol+SOC transmission in our DFT code (94 atoms): 479 s on one H100."]}